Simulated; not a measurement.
{"formula": "La3Y", "space_group": "C2/m", "property": "relaxed structure and formation energy", "method": {"name": "r²SCAN", "program": "dft", "known_error": "On alloys and other crystals with few anions or none in our tests, it missed measured formation enthalpies by 0.05 eV per atom and volumes by 1.5% on average. Its competing phases and elements may have used any of our builds. Put on one zero, their energies agreed within 0.13 meV per atom in nine of ten, but about one magnetic run in fifty ended in another state."}, "notes": ["A learned potential took the relaxation's first steps, and DFT finished it. No distortion of lower symmetry was looked for, except any that an order of spins or orbitals brings, so the crystal may be unstable against one.", "The hull is built from a list of measured and predicted phases of these elements, in the same method. Most of those were relaxed by a learned potential and then loosely by DFT, which in a few left the potential's cell as it was.", "In our tests the cohesive energies of 22 transition metals missed by 0.4 eV per atom on average, and a compound carries its elements' errors in proportion.", "The states at the Fermi level are averaged over about 0.1 eV.", "A label such as La1 counts that element's sites, in the structure's order.", "The formation energy is relative to double hcp La and hcp Y (ferromagnetic in r²SCAN, unlike the real metal; the moments lower that metal by about 40 meV per Y atom)."], "caution": "Some of these results are doubtful; see the notes after them.", "structure": {"cell": {"a": 12.401, "b": 3.724, "c": 6.404, "beta": 99.93}, "sites": [["La", "2a", 0, 0, 0], ["La", "4i", 0.2494, 0, 0.7471], ["Y", "2d", 0, 0.5, 0.5]], "relaxed_in": "r²SCAN", "before_relaxation": {"source": "a calculated one from the Alexandria database", "space_group": "C2/m", "cell": {"a": 12.196, "b": 3.701, "c": 6.387, "beta": 100.04}, "sites": [["La", "2a", 0, 0, 0], ["La", "4i", 0.249, 0, 0.7483], ["Y", "2d", 0, 0.5, 0.5]]}}, "values": {"formation_energy_eV_per_atom": 0.019, "energy_above_hull_meV_per_atom": 19, "cohesive_energy_eV_per_atom": 3.96, "band_gap_eV": 0.0, "states_at_fermi_level_per_eV_per_atom": 1.31, "unenhanced_sommerfeld_coefficient_mJ_per_K2_per_mol_of_atoms": 3.1, "density_g_per_cm3": 5.76, "volume_Å3_per_atom": 36.41, "magnetic_order": "antiferromagnetic", "kind_of_order_is_decided_in_this_method": true, "net_moment_μB_per_formula_unit": 0.0, "dimensions_of_bonding": 3, "is_polar": false, "nearest_neighbours_Å": {"La–La": 3.67, "La–Y": 3.7}, "neighbours": {"La1": "4 Y at 3.70 Å and 8 La (2 at 3.72, 2 at 3.73 and 4 at 3.74 Å) [cuboctahedron]", "La2": "9 La at 3.67 to 3.74 Å and 3 Y at 3.72 Å [cuboctahedron]", "Y": "10 La (4 at 3.70 and 6 at 3.72 Å) and 2 Y at 3.72 Å [cuboctahedron]"}, "lowest_mixture_of_other_formulas": [{"formula": "La", "share_of_atoms": 0.75}, {"formula": "Y", "share_of_atoms": 0.25}], "energy_above_that_mixture_meV_per_atom": 19}, "measured": ["Measured on La0.75Y0.25 (alloy, dhcp, P63/mmc): band gap 0 eV (a metal, no gap)."], "notes_on_the_results": {"notes": ["Another structure of this formula, one built by analogy with a form of Nd₃Y, in space group P-6m2, lies 13 meV per atom below the crystal. That structure has a formation energy of 0.006 eV per atom and 37.1 Å³ per atom, and is listed with 4 atoms in its primitive cell. On its own mesh of k-points, that structure's gap is zero in r²SCAN.", "DFT often gives a metal weak moments that the real one lacks, so this one's may not be real."]}, "run_times": {"relaxation_and_ground_state": ["The learned potential PET-MAD, first guess at the structure, which DFT may not use (4 atoms): 10 s on 4 vCPUs (AMD EPYC).", "r²SCAN single point, 10 runs: from 13 s (4 atoms, 240 k-points, light settings) to 3.3 min (8 atoms, 120 k-points, spin-polarised, light settings) on 4 vCPUs (Intel Xeon), summing to 11 min.", "r²SCAN single point, 2 runs (8 atoms, 144 k-points, spin-polarised, light settings): 23 to 45 s each on 16 vCPUs (Intel Xeon).", "r²SCAN relaxation, 5 runs (spin-polarised): from 56 s (4 atoms, 270 k-points, 6 steps) to 4.5 min (8 atoms, 768 k-points, 5 steps) on 16 vCPUs (Intel Xeon), summing to 12 min.", "r²SCAN single point with band energies (8 atoms, 768 k-points, bands at 225 k-points, spin-polarised): 2.5 min on 16 vCPUs (Intel Xeon).", "Together these used 4.9 vCPU-hours."]}}